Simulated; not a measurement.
{"formula": "Li2In2GeSe6", "space_group": "Cc", "property": "an insulator's gap by GW with its levels iterated, and r²SCAN's screening held", "method": {"name": "evGW₀, starting from the crystal as relaxed in r²SCAN+rVV10", "program": "VASP 6.6.1; our DFT code", "as_run": ["evGW₀, by VASP on top of our DFT code's G₀W₀, on the structure that r²SCAN+rVV10 relaxed in our DFT code, without spin–orbit coupling or phonons. The levels in G are iterated, while the orbitals and the screening stay r²SCAN's."], "by_quantity": ["band gap, least direct gap: evGW₀"], "in_general": "The quasiparticle levels are put back into the Green's function until they reproduce themselves, while the orbitals and the screening stay r²SCAN's. That suits s and p semiconductors, and fails where r²SCAN's bands are poor. Spin–orbit coupling and phonons are left out. On nine simple solids it missed measured gaps, with phonons' effect removed, by 0.1 eV on average and 0.4 at worst. Our DFT code calculates the first step and VASP the further cycles. Our own scripts extrapolate the first step in plane waves and k-points, add the cycles' change, and interpolate onto denser bands."}, "notes": ["evGW₀, by VASP on top of our DFT code's G₀W₀, on the structure that r²SCAN+rVV10 relaxed in our DFT code, without spin–orbit coupling or phonons. The levels in G are iterated, while the orbitals and the screening stay r²SCAN's."], "structure": {"cell": {"a": 12.762, "b": 7.449, "c": 12.694, "beta": 110.04}, "sites": [["Li", "4a", 0, 0.1005, 0], ["Li", "4a", 0.211, 0.2947, 0.6676], ["In", "4a", 0.0234, 0.4068, 0.3142], ["In", "4a", 0.3458, 0.0702, 0.0102], ["Ge", "4a", 0.275, 0.2336, 0.2517], ["Se", "4a", 0.0182, 0.2549, 0.4971], ["Se", "4a", 0.1965, 0.2623, 0.0577], ["Se", "4a", 0.2031, 0.9775, 0.3061], ["Se", "4a", 0.2299, 0.4859, 0.3371], ["Se", "4a", 0.3972, 0.2301, 0.6235], ["Se", "4a", 0.4684, 0.2491, 0.3031]], "relaxed_in": "r²SCAN+rVV10", "starting_structure": "a measured one from the Crystallography Open Database"}, "values": {"band_gap_by_evGW₀_in_eV": 2.87, "least_direct_gap_by_evGW₀_in_eV": 2.87}, "notes_on_the_results": {"notes": ["Band gap by evGW₀: 2.87 eV, direct, at Γ.", "Between the two edge states r²SCAN gives a gap of 1.65 eV, one step of GW from it gives 2.71 and evGW₀ gives 2.87.", "One step keeps only the share Z of the correction, 0.77 at the top and 0.80 at the bottom, and iterating the levels restores part of the rest.", "Convergence: the first step is our DFT code's, extrapolated in its k-mesh and basis, with a remainder that is fitted to higher cutoffs in small cells. What the cycles add to it is VASP's, on 3 k-points with the screening cut off at 100 eV. The numerical error is about ±0.09 eV, its largest part from the first step's extrapolations.", "Spin–orbit coupling narrows r²SCAN's gap by 0.06 eV, which isn't included."], "on_the_method": {"caveats": ["The numerical error is about ±0.09 eV, its largest part from the first step's extrapolations."], "uncertainty_of_the_calculation": {"band gap": "0.09 eV"}}}, "run_times": {"this_calculation": ["Our DFT code, G₀W₀@r²SCAN quasiparticle energies with their ground state, 2 runs (22 atoms): 22 s (4 k-points, 1,429 bands, 100 eV screening cutoff) and 31 s (1 k-point, 2,886 bands, 165 eV screening cutoff) on 16 vCPUs.", "Our DFT code, G₀W₀@r²SCAN quasiparticle energies with their ground state, 2 runs (22 atoms): 65 s (15 k-points, 1,429 bands, 100 eV screening cutoff) and 2.4 min (1 k-point, 5,554 bands, 260 eV screening cutoff) on 60 vCPUs (AMD EPYC).", "Our DFT code, G₀W₀@r²SCAN quasiparticle energies with their ground state, 2 runs (22 atoms, 1 k-point): 20 s (1,429 bands, 100 eV screening cutoff) and 56 s (1,543 bands, 105 eV screening cutoff) on 4 vCPUs (AMD EPYC).", "Our DFT code, r²SCAN+rVV10 single point with band energies (22 atoms, 18 k-points, bands at 5 k-points): 9 s on 16 vCPUs (AMD EPYC).", "Our DFT code, r²SCAN+rVV10 single point with band energies (22 atoms, 18 k-points, bands at 1 k-point): 16 s on 4 vCPUs (AMD EPYC).", "Our DFT code, r²SCAN single point (22 atoms, 18 k-points): 15 s on 4 vCPUs (AMD EPYC).", "Our DFT code, r²SCAN single point (22 atoms, 75 k-points): 26 s on 16 vCPUs (Intel Xeon).", "Our DFT code, r²SCAN single point with band energies, 2 runs (22 atoms, 18 k-points): 19 s (bands at 15 k-points) and 37 s (bands at 54 k-points) on 16 vCPUs (Intel Xeon).", "Our DFT code, r²SCAN single point with band energies, 2 runs (22 atoms, 18 k-points): 15 s (bands at 1 k-point) and 19 s (bands at 5 k-points) on 4 vCPUs (AMD EPYC).", "Our DFT code, r²SCAN+SOC single point with band energies (22 atoms, 18 k-points, with a search for the band edges over many further k-points): 52 s on 16 vCPUs (Intel Xeon)."]}}